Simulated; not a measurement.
{"material": "A free film of polar orthorhombic (Pca2₁) HfO2 with (100) faces, 6 layers of cations thick, in a 1×2 cell, at its crystal's own lattice, bare, doped with 1 × (1 Ta for Hf and 1 N for O) in the cell", "series": ["A free film of polar orthorhombic (Pca2₁) HfO2 with (100) faces, 6 layers of cations thick, in a 1×2 cell, at its crystal's own lattice, bare, doped with 1 × (a dopant's neutral group) in the cell. What changes is the dopant.", "A free film of HfO2, 6 layers of cations thick, with 4 in each, at its crystal's own lattice, doped with 1 × (1 Ta for Hf and 1 N for O) in the cell. What changes is the phase and its face.", "A free film of a compound in the phase polar orthorhombic (Pca2₁) with (100) faces, 6 layers of cations thick, in a 1×2 cell, at its crystal's own lattice, bare, doped with 1 × (1 Ta for the host's cation and 1 N for O) in the cell. What changes is the compound."], "method": "Plane-wave PAW DFT in VASP 6.6.1, with static nuclei and a 600 eV cutoff, on a neutral periodic film of Hf23TaO47N with 14 Å of vacuum and a dipole correction. It was cut from the crystal's r²SCAN+rVV10 structure (indexed on a cell of 5.225, 5.015 and 5.038 Å at 90.0°, 90.0° and 90.0°), with a face of 5.015 × 10.076 Å at 90.0°. Energies are on a 2×1 k-mesh that is shifted off Γ. Levels are on a 2×1 one with Γ, which can miss a band's edge, and so are HSE06's energies, as differences from r²SCAN+rVV10's. One-shot HSE06 is HSE06's energy and levels on r²SCAN+rVV10's orbitals, without self-consistency. There is no vibrational energy, substrate or electrode. The cell has 24 cation sites, 4 in each layer, so the dopants aren't dilute. At each depth the learned potential PET-MAD, with an electrostatic term of ours, searched their sites and surroundings, from the undoped film's r²SCAN+rVV10 structure. The dopants stay in the named layers of cations, or for an anion beside them, and anything that only balances their charge may lie about a layer further. The middle is only 2 layers under a face's, so it isn't the bulk. It is both central layers, which dopants may share, so the sign of the vacuum's step there can depend on which the search took. r²SCAN+rVV10 relaxed the lowest few, with every atom free and steps from PET-MAD, and the other functionals' values are single points on the lowest that keeps the phase, or failing that the lowest. For the solution energy the undoped film takes up 1 cation of monoclinic TaON and gives off 1 cation of monoclinic HfO2. By our own mark, a doped film keeps its phase if the bonds of the half of its cations that lie furthest from the dopants are, as vectors, within 0.16 Å of the undoped film's on average.", "known_errors": ["r²SCAN+rVV10's segregation energies, against 4 estimated from annealed surfaces (Y in ZrO2 and Al2O3, Ca in MgO and Mg in Al2O3): 143% off on average (our mark is 50%), and 3 are too large in size; 4 of 4 have the right sign. This missed our marks. Their trends across dopants, and the solution energies, are unchecked.", "The crystals' ionisation energies in HSE06, one-shot or self-consistent, against 9 from photoemission on oxides and GaN: 7% off on average (our mark is 10%), and 3 are too large in size; the changes between them are 71% off (mark 50%), and 24 of 27 go the right way. This missed our marks.", "A search with twice the effort, from another seed, found a lower form, by over 0.05 eV a cell, in 3 of 35 of the dopants' depths that keep their phase. The largest gain was 1.05 eV a cell, or 70% of their mean solution energy.", "In PBEsol, Quantum ESPRESSO's energies for each area differ from VASP's by 1.1% on average, in 82 of our bare films.", "On average over the 348 of our bare HfO2 films that had both, one-shot HSE06 differs from self-consistent HSE06 by 0.3% in the energy for each area, +0.05 eV (+0.6%) in the ionisation energy and +0.13 eV (+2.5%) in the gap.", "Another code, our DFT code, with its own PAW files, puts the polar, antipolar and tetragonal crystals' r²SCAN+rVV10 energies over the monoclinic's within 2.1 meV per cation of VASP's, and within 3.5%.", "A dopant's own empty level may be further off. One-shot gaps are wider than self-consistent ones by 10% in TiO2, 32% in CeO2, and within 5% of them in our other compounds that had both.", "A doped film often has several nearly tied forms, and which is lowest can change the vacuum's step by 1 eV, or as much as its whole size."], "doubts": ["Some of these results are doubtful; see the notes after them."], "thickness_at_the_crystal's_density_nm": 1.57, "segregation_energy_eV_per_Ta": {"about": "The film's energy with the dopants there, over that with them in its middle.", "in the top layer": {"r²SCAN+rVV10": -0.753, "r²SCAN": -0.72, "PBEsol": -0.704, "LDA": -0.761, "one-shot HSE06": -0.672, "methods_agree_on_the_sign": "yes"}, "in the second layer": {"r²SCAN+rVV10": -0.201, "r²SCAN": -0.183, "PBEsol": -0.187, "LDA": -0.21, "one-shot HSE06": -0.163, "methods_agree_on_the_sign": "yes"}}, "about_the_edges": "Against the vacuum beside each face. The film's own edges are its last filled and first empty levels, wherever in the film they lie.", "the_undoped_film's_own_edges_eV": {"r²SCAN+rVV10": {"top": {"ionisation_energy": 7.66, "electron_affinity": 3.38}, "bottom": {"ionisation_energy": 7.66, "electron_affinity": 3.38}, "gap": 4.29}, "one-shot HSE06": {"top": {"ionisation_energy": 8.44, "electron_affinity": 2.91}, "bottom": {"ionisation_energy": 8.43, "electron_affinity": 2.9}, "gap": 5.53}}, "about_the_sites": "Coordinations are Hoppe's effective ones, with their weighted bond lengths, and charges are Bader's.", "with_the_dopants": {"in the top layer": {"search": "PET-MAD relaxed 574 starts, of which 3 left the phase, and r²SCAN+rVV10 relaxed 3. Of PET-MAD's starts, 2 came from the forms that like dopants or hosts take. The others ended +0.04 and +0.28 eV from this one.", "r²SCAN+rVV10_change_in_the_bonds_far_from_them_A": 0.01, "that_change_in_each_layer_from_the_top_A": [0.1, 0.07, 0.03, 0.01, 0.01, 0.0], "solution_energy_eV_per_Ta": {"r²SCAN+rVV10": -0.18, "r²SCAN": -0.209, "PBEsol": -0.124, "LDA": -0.08, "one-shot HSE06": -0.18, "methods_agree_on_the_sign": "yes"}, "change_from_the_undoped_film_in_the_top's_vacuum_over_the_bottom's_eV": {"r²SCAN+rVV10": -0.26, "r²SCAN": -0.26, "PBEsol": -0.25, "LDA": -0.24}, "the_film's_own_edges_eV": {"r²SCAN+rVV10": {"top": {"ionisation_energy": 7.41, "electron_affinity": 3.57}, "bottom": {"ionisation_energy": 7.67, "electron_affinity": 3.83}, "gap": 3.84}, "one-shot HSE06": {"top": {"ionisation_energy": 8.08, "electron_affinity": 3.11}, "bottom": {"ionisation_energy": 8.34, "electron_affinity": 3.37}, "gap": 4.97}}, "r²SCAN+rVV10_sites": [{"what": "Ta", "depth_under_the_top_layer_A": -0.03, "coordination": 4.1, "bond_A": 1.912, "bader_charge_e": 2.74}, {"what": "N", "depth_under_the_top_layer_A": 1.05, "distances_to_those_before_A": [1.91], "as": "1 N on 4 cations at 2.16 Å, -1.62 e"}]}, "in the second layer": {"search": "PET-MAD relaxed 573 starts, of which 90 left the phase, and r²SCAN+rVV10 relaxed 4. Of PET-MAD's starts, 1 came from the forms that like dopants or hosts take. The others ended -0.38 (out of the phase), +0.07 and +0.07 eV from this one.", "r²SCAN+rVV10_change_in_the_bonds_far_from_them_A": 0.01, "that_change_in_each_layer_from_the_top_A": [0.08, 0.13, 0.05, 0.01, 0.01, 0.0], "solution_energy_eV_per_Ta": {"r²SCAN+rVV10": 0.372, "r²SCAN": 0.328, "PBEsol": 0.393, "LDA": 0.472, "one-shot HSE06": 0.329, "methods_agree_on_the_sign": "yes"}, "change_from_the_undoped_film_in_the_top's_vacuum_over_the_bottom's_eV": {"r²SCAN+rVV10": -0.12, "r²SCAN": -0.12, "PBEsol": -0.12, "LDA": -0.12}, "the_film's_own_edges_eV": {"r²SCAN+rVV10": {"top": {"ionisation_energy": 7.55, "electron_affinity": 3.56}, "bottom": {"ionisation_energy": 7.67, "electron_affinity": 3.68}, "gap": 3.99}, "one-shot HSE06": {"top": {"ionisation_energy": 8.33, "electron_affinity": 3.05}, "bottom": {"ionisation_energy": 8.45, "electron_affinity": 3.17}, "gap": 5.28}}, "r²SCAN+rVV10_sites": [{"what": "Ta", "depth_under_the_top_layer_A": 2.95, "coordination": 5.4, "bond_A": 1.996, "bader_charge_e": 2.85}, {"what": "N", "depth_under_the_top_layer_A": 3.74, "distances_to_those_before_A": [1.95], "as": "1 N on 4 cations at 2.17 Å, -1.63 e"}]}, "in the middle": {"search": "PET-MAD relaxed 574 starts, of which 271 left the phase, and r²SCAN+rVV10 relaxed 4. Of PET-MAD's starts, 2 came from the forms that like dopants or hosts take. The others ended -0.50 (out of the phase), +0.04 and +0.04 eV from this one.", "r²SCAN+rVV10_change_in_the_bonds_far_from_them_A": 0.03, "that_change_in_each_layer_from_the_top_A": [0.06, 0.12, 0.12, 0.05, 0.02, 0.0], "solution_energy_eV_per_Ta": {"r²SCAN+rVV10": 0.572, "r²SCAN": 0.511, "PBEsol": 0.58, "LDA": 0.682, "one-shot HSE06": 0.492, "methods_agree_on_the_sign": "yes"}, "change_from_the_undoped_film_in_the_top's_vacuum_over_the_bottom's_eV": {"r²SCAN+rVV10": -0.05, "r²SCAN": -0.05, "PBEsol": -0.05, "LDA": -0.04}, "the_film's_own_edges_eV": {"r²SCAN+rVV10": {"top": {"ionisation_energy": 7.63, "electron_affinity": 3.72}, "bottom": {"ionisation_energy": 7.67, "electron_affinity": 3.76}, "gap": 3.91}, "one-shot HSE06": {"top": {"ionisation_energy": 8.36, "electron_affinity": 3.21}, "bottom": {"ionisation_energy": 8.4, "electron_affinity": 3.24}, "gap": 5.16}}, "r²SCAN+rVV10_sites": [{"what": "Ta", "depth_under_the_top_layer_A": 5.6, "coordination": 5.5, "bond_A": 2.003, "bader_charge_e": 2.85}, {"what": "N", "depth_under_the_top_layer_A": 6.4, "distances_to_those_before_A": [1.94], "as": "1 N on 4 cations at 2.16 Å, -1.62 e"}]}}, "r²SCAN+rVV10_structure_with_the_dopants_in_the_top_layer": {"cell_A": [[5.015, 0.0, 0.0], [0.0, 10.076, 0.0], [0.0, 0.0, 29.3]], "fractional_positions": {"O": "0.4934 0.9845 0.7605; 0.4972 0.5109 0.7578; 0.0143 0.2619 0.7538; 0.0223 0.7489 0.7519; 0.9533 0.0300 0.6998; 0.9749 0.5305 0.6967; 0.4931 0.2409 0.6938; 0.4753 0.9973 0.6725; 0.4914 0.4871 0.6710; 0.9536 0.2894 0.6616; 0.9392 0.7934 0.6592; 0.0664 0.0465 0.6104; 0.0633 0.5484 0.6086; 0.5313 0.2478 0.5972; 0.5365 0.7472 0.5935; 0.5395 0.9978 0.5848; 0.5315 0.4986 0.5831; 0.0606 0.2971 0.5696; 0.0674 0.7995 0.5692; 0.9367 0.0494 0.5203; 0.9340 0.5484 0.5195; 0.4636 0.2478 0.5055; 0.4655 0.7484 0.5038; 0.4656 0.9980 0.4952; 0.4645 0.4981 0.4943; 0.9370 0.7981 0.4797; 0.9340 0.2991 0.4797; 0.0629 0.0476 0.4304; 0.0628 0.5472 0.4298; 0.5339 0.2477 0.4160; 0.5354 0.7480 0.4152; 0.5321 0.9971 0.4038; 0.5313 0.4971 0.4034; 0.0607 0.2949 0.3906; 0.0616 0.7952 0.3906; 0.9494 0.0384 0.3391; 0.9494 0.5381 0.3388; 0.4750 0.2463 0.3281; 0.4755 0.7463 0.3277; 0.4794 0.9948 0.3095; 0.4795 0.4949 0.3092; 0.9561 0.7802 0.3014; 0.9553 0.2805 0.3013; 0.0052 0.0097 0.2462; 0.0054 0.5097 0.2460; 0.4937 0.2422 0.2398; 0.4944 0.7426 0.2395", "Hf": "0.2628 0.1146 0.7289; 0.7543 0.3754 0.7211; 0.7364 0.8713 0.7206; 0.7405 0.1214 0.6407; 0.7296 0.6250 0.6391; 0.2687 0.8702 0.6299; 0.2580 0.3770 0.6282; 0.2669 0.1212 0.5512; 0.2646 0.6239 0.5491; 0.7359 0.8730 0.5391; 0.7336 0.3733 0.5390; 0.7351 0.1233 0.4608; 0.7345 0.6232 0.4600; 0.2649 0.3722 0.4494; 0.2672 0.8725 0.4494; 0.2616 0.1237 0.3705; 0.2615 0.6239 0.3700; 0.7375 0.8719 0.3596; 0.7375 0.3720 0.3596; 0.7411 0.1262 0.2777; 0.7413 0.6263 0.2775; 0.2580 0.8694 0.2715; 0.2573 0.3695 0.2715", "Ta": "0.2633 0.6231 0.7251", "N": "0.4672 0.7406 0.6880"}}, "notes_on_the_results": {"doubts": ["The film with the dopants in the second layer is only metastable. Another, in which the bonds far from them change by 0.37 Å, lies 0.38 eV a cell lower in r²SCAN+rVV10. No barrier towards the lower film was calculated, so this one may only rest on a shoulder on the way there.", "The film with the dopants in the middle is only metastable. Another, in which the bonds far from them change by 0.35 Å, lies 0.50 eV a cell lower in r²SCAN+rVV10. No barrier towards the lower film was calculated, so this one may only rest on a shoulder on the way there.", "The undoped film may have such a lower form too, whether or not its own record has found one, so this doesn't show that the dopants cause it."]}, "run_times": ["a crystal's r²SCAN+rVV10 relaxation in VASP, with steps from PET-MAD, 2 runs (12 atoms): 430 to 499 s each on 8 vCPUs (AMD EPYC).", "a search of the faces with the learned potential PET-MAD, 4 runs (36 to 72 atoms): 100 to 260 s each on 16 vCPUs (AMD EPYC, Intel Xeon).", "a film's r²SCAN+rVV10 relaxation in VASP, with steps from PET-MAD, 15 runs (36 to 72 atoms): 601 to 1,717 s each on 16 vCPUs (AMD EPYC, Intel Xeon).", "a search of the dopants' sites with the learned potential PET-MAD, 12 runs (72 atoms): 190 to 410 s each on 32 vCPUs (AMD EPYC, Intel Xeon).", "a search of the dopants' sites with the learned potential PET-MAD, 3 runs (72 atoms): 69 to 97 s each on 8 vCPUs (AMD EPYC).", "a film's single points in VASP, in r²SCAN+rVV10, r²SCAN, PBEsol and the LDA, with Bader's charges by critic2, 4 runs (72 atoms): 1,304 to 2,601 s each on 16 vCPUs (AMD EPYC).", "a film's one-shot HSE06 single point in VASP, after one in r²SCAN+rVV10, 4 runs (72 atoms): 822 to 1,390 s each on 16 vCPUs (AMD EPYC, Intel Xeon).", "a crystal's single points in VASP, in r²SCAN+rVV10, r²SCAN, PBEsol and the LDA, with Bader's charges by critic2, 2 runs (12 to 24 atoms): 302 to 468 s each on 8 vCPUs (AMD EPYC).", "a crystal's one-shot HSE06 single point in VASP, after one in r²SCAN+rVV10, 3 runs (12 to 24 atoms): 135 to 284 s each on 8 vCPUs (AMD EPYC).", "a crystal's r²SCAN+rVV10 relaxation in VASP, with steps from PET-MAD (12 atoms): 473 s on 16 vCPUs (AMD EPYC).", "a crystal's single points in VASP, in r²SCAN+rVV10, r²SCAN, PBEsol and the LDA, with Bader's charges by critic2 (12 atoms): 176 s on 16 vCPUs (AMD EPYC)."]}